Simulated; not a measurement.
{"formula": "Sb(TeO3)Cl", "space_group": "Pnma", "property": "large polarons", "method": {"name": "r²SCAN+rVV10, by Fröhlich's model and Feynman's solution of it, from the band masses, the Born charges and the vibrations at Γ, with the response to a field in r²SCAN", "program": "dft", "known_error": "In our tests on six simple semiconductors and halides, the electrons' coupling lay within 20% of the value that follows from measurements in five (listed by Devreese, arXiv:cond-mat/0004497) and was half of it in CuCl (whose measured phonon we took from memory), and holes, edges of d or f bands and compounds of Pb, Bi or Po weren't tested."}, "notes": ["The values leave out spin–orbit coupling.", "The remaining notes are on the crystal's structure and ground state.", "The gap in r²SCAN+rVV10 is typically 20 to 30% too narrow, by our tests."], "caution": "Some of these results are doubtful; see the notes after them.", "values": {"electron_frohlich_coupling": null, "electron_polaron_binding_meV": null, "electron_polaron_mass_m_e": null, "hole_frohlich_coupling": null, "hole_polaron_binding_meV": null, "hole_polaron_mass_m_e": null, "mean_longitudinal_polar_phonon_meV": null}, "structure": {"cell": {"a": 11.17, "b": 5.409, "c": 7.197}, "sites": [["Sb", "4c", 0.2487, 0.25, 0.0773], ["Te", "4c", 0.4297, 0.25, 0.6761], ["Cl", "4c", 0.0787, 0.25, 0.4003], ["O", "4c", 0.2798, 0.25, 0.8003], ["O", "8d", 0.1249, 0.5027, 0.0075]], "relaxed_in": "r²SCAN+rVV10", "starting_structure": "a calculated one from the Materials Project"}, "ground_state": {"method": "r²SCAN+rVV10", "program": "dft", "energy_above_hull_meV_per_atom": 0, "magnetic_order": "none"}, "notes_on_the_results": {"notes": ["A vibration at Γ is imaginary, at 50i cm⁻¹, so the crystal would distort. That vibration's kinetic energy is 64% Cl and 24% O. The model can't be solved with that vibration. ε∞, which doesn't depend on the vibrations, is 4.46."]}, "run_times": {"this_property": ["r²SCAN+rVV10 finite-difference Γ-point phonons with their ground state (24 atoms, 24 k-points): 2.0 min on 16 vCPUs (AMD EPYC).", "r²SCAN DFPT permittivity and Born charges with their ground state (24 atoms, 24 k-points, further k-points of its own for the field's response): 19 s on 16 vCPUs (AMD EPYC).", "r²SCAN+rVV10 single point with band energies, 2 runs (24 atoms, 24 k-points): 16 s (bands at 56 k-points) and 29 s (bands at 197 k-points) on 16 vCPUs (AMD EPYC).", "r²SCAN+rVV10 single point with band energies, 3 runs (24 atoms, 24 k-points): from 13 s (bands at 1 k-point) to 16 s (bands at 8 k-points) on 4 vCPUs (AMD EPYC), summing to 45 s.", "Together these used 53 vCPU-minutes."]}}